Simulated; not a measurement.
{"material": "amorphous Hf₈₉Al₁₁ oxynitride with 5% N", "nominal_atomic_percent": {"Al": 3.8, "Hf": 30.72, "N": 3.27, "O": 62.21}, "how_its_cells_were_made": "The learned potential PET-MAD-S 1.6 cooled 6 melts of about 100 atoms (starting temperature 4100 to 4500 K) at 90 to 290 K/ps, with its pressure corrected to DFT's, to 45% of their starting temperature, and then to 300 K in a few ps. VASP, in r²SCAN+rVV10 without spin, then relaxed each glass's atoms and volume at 0 K. Springs kept the hot anions from pairing. So fast a quench leaves more disorder than a real glass has, and the composition may really crystallise or unmix.", "cell": "Number 3 of 6. One cell's values scatter about the glass's.", "atoms_in_the_cell": {"Al": 5, "Hf": 30, "N": 3, "O": 63}, "structure": {"method": "A learned potential's quench, last relaxed in r²SCAN+rVV10 by our DFT code.", "cubic_cell_side_angstrom": 10.79, "positions_angstrom": {"Al": [[6.26, 5.46, 3.95], [2.39, 7.88, 3.76], [0.9, 5.52, 2.75], [3.97, 3.39, 4.55], [3.92, 5.46, 2.25]], "Hf": [[8.09, 5.54, 1.06], [8.36, 9.29, 1.92], [10.63, 1.17, 10.62], [9.66, 7.8, 6.28], [2.62, 2.67, 1.47], [7.33, 10.48, 4.78], [3.31, 2.46, 7.23], [0.21, 8.4, 0.94], [8.79, 7.43, 9.37], [3.6, 5.06, 9.28], [3.25, 10.28, 9.59], [7.15, 2.69, 5.81], [5.49, 2.59, 10.22], [0.29, 2.34, 5.42], [1.19, 5.4, 5.9], [0.42, 4.57, 8.76], [0.38, 10.63, 7.55], [5.59, 7.83, 9.52], [3.31, 7.64, 0.79], [1.65, 7.45, 8.67], [9.18, 4.57, 4.02], [7.71, 1.82, 2.12], [5.14, 10.75, 1.3], [10.59, 10.09, 4.22], [6.71, 5.6, 6.91], [3.94, 9.87, 6.58], [5.2, 8.26, 4.08], [2.86, 0.32, 3.57], [7.88, 10.72, 8.4], [8.41, 3.23, 9.46]], "N": [[4.73, 9.0, 0.27], [7.32, 4.6, 5.08], [3.89, 7.24, 2.81]], "O": [[9.63, 0.72, 8.74], [3.44, 0.67, 5.45], [0.79, 2.32, 1.1], [1.36, 0.4, 9.47], [5.05, 2.94, 5.87], [10.05, 8.64, 2.85], [3.53, 7.27, 9.47], [7.16, 10.69, 1.17], [8.08, 3.78, 2.41], [9.95, 5.49, 2.22], [9.28, 5.28, 9.69], [7.42, 0.68, 6.6], [0.48, 9.01, 5.85], [4.61, 10.12, 3.16], [10.43, 2.96, 9.47], [2.5, 5.99, 7.39], [7.33, 9.01, 9.32], [6.94, 8.96, 3.3], [6.82, 1.55, 4.09], [9.86, 6.15, 5.17], [1.54, 6.43, 4.22], [6.95, 6.2, 2.52], [0.41, 4.13, 4.12], [3.37, 2.31, 3.34], [5.82, 2.02, 1.44], [8.81, 2.0, 0.41], [9.49, 9.12, 7.93], [7.1, 6.67, 10.34], [1.65, 5.7, 9.9], [9.12, 2.75, 4.99], [10.06, 10.22, 0.73], [3.37, 8.53, 5.13], [10.14, 0.55, 5.92], [7.56, 3.8, 7.61], [7.03, 4.01, 10.67], [3.72, 0.67, 7.95], [2.36, 4.6, 2.23], [0.12, 6.55, 7.54], [1.44, 7.05, 1.77], [4.64, 0.78, 10.26], [8.77, 9.17, 5.18], [4.26, 5.84, 0.53], [8.96, 7.67, 0.75], [8.82, 0.18, 3.2], [4.73, 3.41, 8.51], [4.81, 9.26, 8.31], [1.96, 8.94, 10.72], [0.92, 1.04, 3.94], [2.56, 3.72, 5.61], [7.07, 1.61, 9.2], [1.66, 9.43, 3.28], [2.24, 3.61, 8.53], [8.06, 6.9, 7.43], [1.39, 1.52, 6.95], [0.09, 3.97, 6.82], [5.73, 9.58, 5.64], [4.79, 4.59, 3.5], [5.82, 6.67, 5.22], [5.34, 6.03, 8.3], [3.08, 0.64, 1.48], [3.73, 3.46, 0.04], [2.15, 9.31, 7.86], [10.74, 7.77, 9.81]]}}, "density": {"method": "The volume that VASP's r²SCAN+rVV10 gave after the learned potential's quench.", "known_error": "It was 4% from the measured density (root mean square) in 45 oxide glasses and dense films.", "g_per_cm3": 8.64}, "thermal_conductivity": {"method": "Calculated by the harmonic theory of Allen and Feldman, in r²SCAN+rVV10 without spin, by our plane-wave PAW DFT code. That relaxed the cell's atoms again at its volume, to 0.003 eV/Å, and found its force constants by perturbation theory, at 500 eV and Γ. They were interpolated to 4×4×4 wavevectors, with the long-ranged forces of the Born charges. A mode's diffusivity sums its couplings to the others by the heat flux, and we gave that sum's delta function a Gaussian's standard deviation of 1.2 meV, which is four spacings of the lower half of the modes. The modes have Bose–Einstein statistics, and the structure is frozen at every temperature. Anharmonicity, the long free paths of sound waves, any electrons' heat and a film's interfaces are left out.", "known_error": "It usually reads low, and it failed its check on films. For about 55 bulk oxide glasses at room temperature, it gave a median 0.8 of the measured value, and 0.65 to 1.1 for eight in ten. About a quarter of those were measured as diffusivities, which we multiplied by our own heat capacities. For 19 oxide and nitride films the median was 0.8 too, but that range was 0.5 to 1.6, and it predicted the changes between one laboratory's films no better than assuming none. In–Zn and In–Ga–Zn oxides read 0.45 to 0.75, and no oxide of Hf or Zr could be checked. Other temperatures are nearly unchecked, and the cold values can be much lower still, as Si₃N₄'s was at 100 K.", "at_300_k_w_per_m_k": 0.849, "along_x_y_and_z_at_300_k_w_per_m_k": [0.873, 0.864, 0.811], "by_temperature_w_per_m_k": {"100 K": 0.41, "150 K": 0.569, "200 K": 0.692, "250 K": 0.783, "300 K": 0.849, "400 K": 0.933, "500 K": 0.98, "600 K": 1.01}}, "dielectric_response": {"method": "Perturbation theory in r²SCAN+rVV10 by our DFT code, on a shifted 2×2×2 mesh, with the ions' part from the harmonic modes at Γ. One soft mode can dominate that part in a cell.", "known_error": "These weren't themselves checked against measurements. In 356 oxide cells both constants were a median 2% above those of a method in VASP, whose static constant erred by about 25% against measured oxides. That one was 1.6 to 1.8 times too high for five of nine films with much La or Zr, and only 0.4 to 0.6 of the four highest measured constants, those of Nb₂O₅, SrTa₂O₆, LaLuO₃ and a bismuth borate.", "electronic_dielectric_constant": 4.24, "static_dielectric_constant": 18.3, "mean_born_charges_e": {"Al": 3.0, "Hf": 4.94, "N": -2.96, "O": -2.45}}, "notes_on_the_results": {"remarks": ["1 of the 6 melts showed Bragg peaks at first, and ended amorphous only when cooled again, faster."]}, "run_times": ["r²SCAN+rVV10 relaxation, perturbation theory with a field and Allen–Feldman sums in our DFT code (101 atoms): 799 s on 16 vCPUs (AMD EPYC)."]}